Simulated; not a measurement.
{"formula": "RuSiP3O11", "space_group": "R-3c", "property": "electronic permittivity and Born charges", "method": {"name": "HSE06 perturbation theory, with the ions held, on the structure from r²SCAN, in its magnetic order", "program": "dft", "known_error": "In our tests of HSE06 on 15 magnetic insulators, beside four in which it gave no value or didn't finish, the electronic permittivity was typically 6% from the measured one, and no crystal's mean error was much over 10%, except in two compounds of Eu, whose values were 20 and 51% too high, but no tested crystal had a moment on a 4d or 5d metal."}, "notes": ["The indices and the reflectance, at normal incidence, hold well below the gap and above the vibrations, and the polarisability is by Clausius and Mossotti's relation.", "Tensors have x along a and y in the plane of a and b, and a Born tensor is that of the atom at its site's listed position, with a row for each direction of the field. An element's sites are numbered in the structure's order.", "The structure's stability wasn't tested in HSE06.", "The remaining notes are on the crystal's structure and ground state.", "r²SCAN can choose the wrong magnetic order, or give one to a crystal that really has none."], "caution": "Some of these results are doubtful; see the notes after them.", "values": {"electronic_permittivity": 2.86, "refractive_index": 1.69, "principal_refractive_indices": [1.691, 1.691, 1.691], "birefringence": 0.0, "reflectance_below_the_gap": 0.066, "electronic_polarisability_Å3_per_formula_unit": 17.8, "electronic_permittivity_tensor": [[2.86, 0, 0], [0, 2.86, 0], [0, 0, 2.86]], "born_charges_e": [{"site": "Ru", "mean": 3.34, "tensor": [[3.4, -0.25, 0], [0.25, 3.4, 0], [0, 0, 3.24]]}, {"site": "Si", "mean": 3.57, "tensor": [[3.75, 0.38, 0], [-0.38, 3.75, 0], [0, 0, 3.21]]}, {"site": "P", "mean": 4.04, "tensor": [[3.64, -0.28, 0.6], [1.0, 4.1, -0.53], [0.03, 0.33, 4.39]]}, {"site": "O1", "mean": -1.71, "tensor": [[-1.19, -0.06, 0], [0.06, -1.19, 0], [0, 0, -2.74]]}, {"site": "O2", "mean": -1.92, "tensor": [[-1.15, 0, 0], [0, -1.0, 0.19], [0, 0.09, -3.59]]}, {"site": "O3", "mean": -1.77, "tensor": [[-1.82, 0.89, -0.09], [0.97, -2.3, -0.08], [0.07, -0.18, -1.19]]}, {"site": "O4", "mean": -1.69, "tensor": [[-1.22, 0.62, 0.26], [1.03, -2.46, -0.66], [0.48, -0.87, -1.41]]}, {"site": "O5", "mean": -1.65, "tensor": [[-1.56, 0.44, 0.64], [0.74, -1.68, -0.95], [0.62, -0.69, -1.7]]}]}, "structure": {"cell": {"a": 8.275, "c": 39.4}, "sites": [["Ru", "12c", 0, 0, 0.1588], ["Si", "12c", 0, 0, 0.04], ["P", "36f", 0.0012, 0.2956, 0.2865], ["O", "6b", 0, 0, 0], ["O", "18e", 0.2104, 0, 0.25], ["O", "36f", 0.0484, 0.2048, 0.5532], ["O", "36f", 0.0884, 0.2241, 0.8727], ["O", "36f", 0.096, 0.2315, 0.1891]], "relaxed_in": "r²SCAN", "starting_structure": "a calculated one from the Materials Project"}, "ground_state": {"method": "r²SCAN", "program": "dft", "energy_above_hull_meV_per_atom": 19, "magnetic_order": "antiferromagnetic", "kind_of_order_is_decided_in_this_method": false}, "notes_on_the_results": {"notes": ["Where the gap without exact exchange is narrow or closed, as it is here, HSE06's electronic permittivity can be far off.", "The remaining notes are on the crystal's structure and ground state.", "The magnetic order is undecided, since the lowest states are too close to rank with confidence.", "Without a U, the gap in r²SCAN of a compound with moments on an open d shell can be several times too narrow.", "The ground state leaves out spin–orbit coupling, which is strong on Ru, and can change or remove the moments, and with them the order and any gap."]}, "run_times": {"this_property": ["HSE06 single point (64 atoms, 16 k-points, spin-polarised): 2.4 min on 16 vCPUs (AMD EPYC).", "HSE06 DFPT permittivity and Born charges with their ground state (64 atoms, 16 k-points, further k-points of its own for the field's response, spin-polarised): 31 min on 32 vCPUs (AMD EPYC).", "Together these used 17 vCPU-hours."]}}